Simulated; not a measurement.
{"material": "amorphous Al₆₄B₂₁Zr₁₅ oxynitride with 14% N", "family": "silicate glasses and oxynitrides", "design": {"base": "Al", "second": "B", "second_percent": 21, "third": "Zr", "third_percent": 15, "fourth": null, "fourth_percent": 0, "nitrogen": 14}, "nominal_atomic_percent": {"Al": 25.89, "B": 8.5, "N": 8.34, "O": 51.21, "Zr": 6.07}, "method": "One cell of this glass, which learned potentials quenched from the melt and DFT then relaxed. One cell's values scatter about the glass's. Springs kept the hot anions from pairing. So fast a quench leaves more disorder than a real glass has, and the composition may really crystallise or unmix. VASP then calculated the cells in r²SCAN+rVV10 at one k-point, without spin. A cell counts as relaxed if no force is over 0.15 eV/Å. A learned potential proposes how the ions follow a strain or a field, and directions in which it slides are pinned. That can leave one cell's modulus a fifth too high. The moduli are Voigt's averages, an upper bound. Neighbours are counted within 1.32 times the cation's usual distance to its three nearest anions, and their means are over the cations. The mean bond length averages each kind of bond's median. The formation energy is from the elements' crystals and molecules, whose runs had their own cutoff and k-meshes, with no correction. The electrons' responses are plain r²SCAN's. The spectrum is of independent electrons on a finer mesh, with the empty bands raised by HSE06's shift. Tauc's line is fitted where α is 30,000 to 200,000 per cm, and no gap is given where it ends well below the cells' lowest transitions. The index is at 633 nm, from ε∞ in a finite field, with that spectrum's dispersion.", "check_against_measurements": {"summary": "Against measurements on dense films and bulk glasses of oxides and oxynitrides, this method's mean error, and its root-mean-square error in a change, were: density 1% low and 5% (45 cases); Young's modulus 18% low and 21% (29 cases); index 1% high and 3% (34 cases); dielectric constant κ 3% low and 37% (76 cases); Tauc gap 13% low and 23% (31 cases, and 1 with no value). Over amorphous materials of all sorts, they were 1% high and 2% for 50 bond lengths, and 1% high and 13% for 53 coordination numbers. No formation energy or thermal conductivity was compared.", "properties": {"density": {"bar": "met", "least_change_taken_as_resolved": "12%"}, "Young's modulus": {"bar": "missed, with an error in a change of 21% (23% among films), against a bar of 11% and 64% for predicting no change", "least_change_taken_as_resolved": "26%"}, "refractive index": {"bar": "missed, with an error in a change of 4.1% among films, against a bar of 3.5% and 19% for predicting no change", "least_change_taken_as_resolved": "7%"}, "dielectric constant κ": {"bar": "missed, with an error in a change of 37% (45% among films), against a bar of 15% and 90% for predicting no change", "least_change_taken_as_resolved": "57%"}, "Tauc gap": {"bar": "missed, with an error in a change of 23%, against a bar of 9% and 39% for predicting no change", "least_change_taken_as_resolved": "26%"}, "mean bond length": {"bar": "missed, with an error in a change of 2.7% among films, against a bar of 2% and 22% for predicting no change", "least_change_taken_as_resolved": "4%"}, "mean coordination number": {"bar": "missed, with an error in a change of 13% (15% among films), against a bar of 10% and 69% for predicting no change", "least_change_taken_as_resolved": "17%"}}}, "caution": "Some of these results are doubtful; see the notes after them.", "atoms_in_the_cell": {"Al": 26, "B": 8, "N": 8, "O": 51, "Zr": 6}, "density_g_per_cm3": 3.375, "youngs_modulus_gpa": 134.053, "mean_coordination": 4.375, "mean_bond_length_angstrom": 1.833, "formation_energy_ev_per_atom": -2.861, "static_dielectric_constant": 9.519, "refractive_index": 1.799, "tauc_gap_ev": 5.26, "bulk_modulus_gpa": 101.982, "shear_modulus_gpa": 52.327, "electronic_dielectric_constant": 3.165, "hse06_gap_between_levels_at_gamma_ev": 4.584, "failures": [], "structure_from_the_learned_potential": {"cubic_cell_side_angstrom": 10.365, "positions_angstrom": {"Al": [[9.587, 7.663, 6.98], [0.611, 9.684, 1.727], [2.77, 0.504, 5.55], [9.409, 8.623, 3.586], [5.14, 3.967, 1.345], [4.467, 4.192, 4.114], [7.001, 8.171, 8.856], [7.349, 3.421, 3.143], [3.681, 3.444, 9.683], [1.596, 2.314, 7.744], [2.651, 6.269, 0.358], [8.885, 4.362, 7.343], [5.693, 5.446, 7.727], [1.104, 4.242, 2.323], [8.006, 0.702, 2.865], [7.587, 6.114, 2.714], [7.727, 8.985, 5.768], [4.063, 0.388, 8.179], [1.008, 2.131, 0.487], [4.313, 2.847, 6.764], [3.788, 8.851, 0.559], [1.98, 4.51, 5.245], [7.524, 1.797, 5.905], [1.285, 5.565, 7.458], [10.159, 6.922, 1.186], [6.428, 2.912, 8.178]], "B": [[0.001, 5.068, 9.569], [6.389, 5.657, 4.978], [9.594, 4.468, 4.384], [4.323, 7.344, 8.922], [4.922, 9.455, 5.992], [0.789, 10.018, 7.185], [0.292, 8.748, 9.381], [6.575, 7.883, 0.841]], "N": [[6.84, 4.623, 1.591], [0.611, 4.386, 4.062], [0.329, 8.478, 0.307], [4.684, 3.922, 8.228], [0.143, 8.975, 8.054], [3.163, 7.603, 9.505], [5.547, 7.06, 8.513], [3.096, 1.501, 7.085]], "O": [[7.99, 0.211, 6.511], [9.93, 6.024, 7.405], [6.518, 0.195, 2.033], [5.535, 1.295, 8.459], [4.089, 7.895, 4.054], [3.526, 3.602, 5.416], [4.402, 10.316, 5.022], [2.082, 2.643, 9.435], [9.789, 3.988, 8.932], [7.156, 6.585, 4.4], [8.039, 2.257, 1.883], [7.582, 7.51, 0.051], [1.279, 5.931, 1.616], [4.773, 2.456, 0.404], [2.303, 1.294, 4.089], [9.529, 5.679, 0.094], [7.705, 9.443, 3.953], [7.391, 2.27, 9.643], [9.972, 1.341, 10.023], [2.239, 3.03, 1.684], [3.143, 5.207, 3.575], [9.039, 7.194, 2.503], [8.978, 4.365, 5.588], [4.424, 9.367, 7.223], [7.919, 8.008, 7.359], [0.878, 8.467, 3.062], [2.025, 6.15, 5.987], [1.654, 0.622, 1.278], [9.422, 8.286, 5.35], [5.572, 5.737, 6.024], [3.811, 4.866, 0.451], [1.589, 9.705, 6.176], [4.721, 3.019, 2.839], [8.394, 2.527, 7.299], [1.335, 3.852, 6.92], [6.006, 2.549, 6.355], [7.656, 1.935, 4.19], [4.068, 9.946, 2.101], [5.607, 8.746, 0.324], [8.695, 4.622, 3.28], [3.909, 10.332, 9.873], [6.21, 4.435, 4.249], [7.397, 9.932, 9.288], [6.4, 7.489, 2.142], [10.335, 3.453, 1.176], [5.988, 8.757, 5.54], [0.418, 0.965, 7.502], [9.522, 10.185, 2.547], [3.197, 7.498, 1.613], [1.323, 5.501, 9.303], [7.248, 4.618, 8.065]], "Zr": [[5.605, 9.054, 3.387], [8.789, 0.892, 8.547], [3.255, 1.454, 2.449], [5.909, 0.603, 0.06], [8.431, 3.614, 0.472], [2.48, 7.121, 3.488]]}}, "structure_relaxed_by_dft": {"cubic_cell_side_angstrom": 10.365, "positions_angstrom": {"Al": [[9.585, 7.667, 6.98], [0.609, 9.691, 1.725], [2.752, 0.513, 5.539], [9.415, 8.629, 3.588], [5.144, 3.975, 1.337], [4.466, 4.188, 4.103], [7.0, 8.167, 8.858], [7.341, 3.421, 3.148], [3.674, 3.447, 9.687], [1.589, 2.321, 7.74], [2.647, 6.274, 0.361], [8.884, 4.356, 7.348], [5.698, 5.443, 7.749], [1.107, 4.232, 2.315], [8.007, 0.711, 2.868], [7.596, 6.112, 2.725], [7.728, 8.985, 5.768], [4.064, 0.389, 8.181], [1.02, 2.123, 0.485], [4.318, 2.854, 6.767], [3.784, 8.846, 0.564], [1.989, 4.507, 5.227], [7.524, 1.794, 5.913], [1.294, 5.576, 7.444], [10.156, 6.918, 1.185], [6.44, 2.903, 8.183]], "B": [[0.007, 5.067, 9.56], [6.397, 5.676, 4.992], [9.601, 4.45, 4.388], [4.312, 7.356, 8.914], [4.903, 9.446, 5.996], [0.774, 10.032, 7.173], [0.286, 8.761, 9.385], [6.575, 7.871, 0.846]], "N": [[6.847, 4.633, 1.588], [0.61, 4.351, 4.057], [0.327, 8.475, 0.309], [4.687, 3.923, 8.234], [0.127, 8.996, 8.055], [3.15, 7.606, 9.5], [5.546, 7.059, 8.532], [3.095, 1.502, 7.082]], "O": [[7.999, 0.209, 6.51], [9.934, 6.027, 7.407], [6.514, 0.203, 2.043], [5.54, 1.292, 8.459], [4.103, 7.878, 4.049], [3.537, 3.61, 5.42], [4.377, 10.304, 5.018], [2.08, 2.643, 9.43], [9.796, 3.982, 8.921], [7.173, 6.604, 4.414], [8.04, 2.263, 1.887], [7.587, 7.506, 0.051], [1.271, 5.926, 1.619], [4.775, 2.464, 0.399], [2.3, 1.326, 4.085], [9.532, 5.678, 0.086], [7.711, 9.446, 3.953], [7.395, 2.262, 9.659], [10.001, 1.301, 10.021], [2.246, 3.022, 1.676], [3.131, 5.193, 3.571], [9.045, 7.196, 2.508], [8.987, 4.337, 5.6], [4.405, 9.357, 7.229], [7.913, 8.002, 7.356], [0.882, 8.48, 3.067], [2.016, 6.158, 5.958], [1.669, 0.615, 1.277], [9.425, 8.29, 5.351], [5.592, 5.743, 6.048], [3.807, 4.869, 0.453], [1.57, 9.715, 6.157], [4.744, 3.013, 2.836], [8.366, 2.526, 7.321], [1.358, 3.864, 6.916], [6.006, 2.546, 6.355], [7.646, 1.936, 4.196], [4.067, 9.939, 2.102], [5.606, 8.74, 0.336], [8.688, 4.625, 3.29], [3.914, 10.334, 9.876], [6.203, 4.46, 4.237], [7.4, 9.92, 9.288], [6.404, 7.478, 2.153], [10.337, 3.444, 1.161], [5.988, 8.773, 5.54], [0.404, 0.987, 7.484], [9.523, 10.196, 2.549], [3.186, 7.502, 1.615], [1.33, 5.508, 9.296], [7.255, 4.622, 8.09]], "Zr": [[5.613, 9.051, 3.393], [8.791, 0.882, 8.554], [3.269, 1.448, 2.446], [5.91, 0.597, 0.061], [8.425, 3.627, 0.475], [2.475, 7.12, 3.504]]}}, "notes_on_the_results": {"known_limit": "Over the 6 cells of amorphous Al₆₄B₂₁Zr₁₅ oxynitride with 14% N, 3 of the 51 B atoms have only two neighbours. The learned potential's fast quench often leaves such atoms, so boron's coordination here, and the properties that depend on it, needn't be a real glass's."}, "run_times": ["melt and quench on the learned potential PET-MAD-S 1.6 (with VASP's single points, to correct its pressure), 6 runs (99 to 101 atoms): 2,576 to 4,483 s each on 4 vCPUs (AMD EPYC, Intel Xeon).", "r²SCAN+rVV10 relaxation in VASP, 6 runs (99 to 101 atoms): 207 to 498 s each on 16 vCPUs (AMD EPYC, Intel Xeon).", "r²SCAN response to a field in VASP, 4 runs (99 to 101 atoms): 538 to 859 s each on 16 vCPUs (AMD EPYC, Intel Xeon).", "r²SCAN+rVV10 force constants in VASP, 4 runs (99 to 101 atoms): 438 to 581 s each on 16 vCPUs (AMD EPYC, Intel Xeon).", "r²SCAN+rVV10 elastic constants in VASP, 6 runs (99 to 101 atoms): 534 to 822 s each on 16 vCPUs (AMD EPYC, Intel Xeon).", "HSE06 levels in VASP, 4 runs (99 to 101 atoms): 117 to 183 s each on 16 vCPUs (AMD EPYC).", "r²SCAN optical spectrum in VASP, 4 runs (99 to 101 atoms): 345 to 392 s each on 16 vCPUs (AMD EPYC, Intel Xeon)."]}